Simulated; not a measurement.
{"property": "capture of carriers at a defect's level", "host": "wurtzite ZnO", "formula": "ZnO", "space_group": "P6_3mc", "defect": "N on a site of O", "symbol": "N_O", "level": "(+3/+2)", "series": ["Capture at the levels of N_O in wurtzite ZnO", "Capture at the (+3/+2) level of N_O in wurtzite ZnO, alone and with a neighbouring defect", "Capture at the (+3/+2) level of defects on a site of O in wurtzite ZnO", "Capture at the (+3/+2) level of N on an anion's site, in several hosts"], "method": "Every value is calculated by DFT, and not measured, in our plane-wave PAW DFT code. Each is under its method's name: the screened hybrid HSE06; DD-r²SCAN, which is r²SCAN with a share of 1/ε∞ = 0.229 of unscreened exact exchange; the middle-range hybrid HISS; or plain r²SCAN, whose gap is too narrow. The cell has 140 sites, on r²SCAN's lattice, with one mean-value k-point and smooth cutoffs centred on 510 eV (HSE06 and HISS) and 540 eV (DD-r²SCAN and r²SCAN). Each charge's start came from a search of many sites, shapes and spins in r²SCAN and HSE06, on an earlier build. HSE06 relaxed those starts. To find two states that a downhill path joins, one charge's structure is then given the other charge and relaxed. Each method relaxed both states at those spins, and followed each along the line through the minima, with closed shells kept unpolarised. Lower electronic states were searched for at both minima's structures, and not at the other points. The points take a looser SCF tolerance than the default, which moved a test's energy by under 0.2 meV. Where the carrier leaves its orbital on the defect, the difference of the two curves is extended as a straight line. Levels have Kumagai and Oba's correction (Phys. Rev. B 89, 195205), and count from that method's own band edges. The ions beyond the cell are added, as a second vibration that a point charge displaces, to the relaxation energies, Huang–Rhys factors, light, barriers and cross-sections. Cross-sections follow Alkauskas, Yan and Van de Walle (Phys. Rev. B 90, 075202), on each method's anharmonic curves. All take HSE06's electron–phonon coupling with the bands within 26 meV of the edge, uncorrected for the cell's charge, and a point charge's Sommerfeld factor at HSE06's harmonic mean mass. That analysis is by our own code. There is no spin–orbit coupling, dispersion term, vibrational entropy or narrowing of the gap by vibrations.", "lab_check": {"result": "This kind missed most of the marks that were set before it was compared with measurements. Only its levels passed. The figures are HSE06's, mostly for Si, Ge and GaN, and no gate oxide or silicon nitride was checked.", "levels": "Passed in HSE06 and DD-r²SCAN, and missed in the other two. 55 of 57 were found, and missed by 0.13 eV on average (10% of the gap), and by up to 0.67. DD-r²SCAN's missed by 0.13, HISS's by 0.18 and r²SCAN's by 0.28. Differences within a host missed by 0.14 eV, which is 90% of their mean size, though those over 0.2 eV had the right sign in 93% of pairs. The only three in oxides (Ga₂O₃ and ZnO) were all about 0.4 eV too shallow (34 to 71% of their depth). HSE06's gaps of GaN and AlN are 8% too narrow, and the other hybrids' 5 to 16% too wide. Oxides' gaps may be further off.", "relaxation_energies": "Missed. 20 were too large by 0.17 eV on average (53% of the measured mean), as an offset and not a factor, and the other hybrids' were larger still. In GaN about 0.07 eV of that comes from how the measured ones are defined. Changes within a host were good to 28%, and those over 0.1 eV had the right sign in 96% of pairs. Ten phonon energies were 37% too low, largely as they leave out the ions beyond the cell.", "light": "Missed. All 16 energies were too low, by 0.45 eV on average (17%; DD-r²SCAN's missed by 12% and HISS's by 11%) and by up to 1.3 in ZnO, though changes over 0.2 eV within a host all had the right sign. Ten widths in GaN were within 11% on average, but their order was unreliable.", "cross_sections": "Missed badly. 30 of 44 got a value. The 16 that release under three times their relaxation energy were off by a median factor of 10, and by up to 10⁵. The other 14 were off by a median factor of about 6,000, and by up to 10¹⁰ or more, nearly all too low, as were all 7 at attractive centres.", "barriers": "Missed. The cross-sections' own had a value for only 11, which missed by 0.02 eV on average, or as much as their size. Of the 16 classical barriers on the curves, 8 were under 0.1 eV, and the rest were 0.12 to 2.3 eV. So a high barrier or a small cross-section here doesn't show that the real capture is slow."}, "known_error": "A random sample, of 69 levels of 25 defects, was repeated in HSE06 in a cell about twice as large, at one k-point. In gaps over 2 eV the levels moved by 0.3% of the gap on average, the relaxation energies by 1.5% of their mean and the barriers by 5% of theirs. In narrower gaps those were 1.3%, 7% and 27%, the last mostly in a few cases. Cross-sections typically moved under twofold, but at worst by over 10⁵ (in Ge). By the later, fuller set of those repeats, about one in nine distances between the minima, and one in seven Huang–Rhys factors, moved by 10% or more. Searching 26 crossings in all coordinates changed their barriers by about 20% of their mean, and lowered 5 by over 0.1 eV. In a small cell, VASP's HSE06 repeated 172 sums of the two relaxation energies to 0.3% of their mean in the wider gaps, and to 0.5% in the narrower. In one more it ended in another electronic state, and was 55% higher. A barrier that rests on an extended curve is rough. Searching 61 defects again, with three times the random moves, found a lower state at 7 of their 183 stable charges (4%).", "definitions": "Q is the mass-weighted distance along the straight line from the higher charge's minimum (x = 0) to the lower's (x = 1). A charge's relaxation energy is its energy at the other's structure above its own minimum. Its phonon energy is from the cell's curvature along Q about that minimum, and its Huang–Rhys factor counts the phonons in its relaxation. A barrier on the curves is the least classical energy at which the two states meet, with the carrier at its band's edge. Tunnelling or a crossing off the line can make a real activation energy far lower, and a repulsive centre's field adds to it. Marcus's is (released − λ)²/4λ, for the mean relaxation energy λ, where the two are within twofold. A capture is inverted if it releases more than the final charge's relaxation energy. Light's energies are vertical ones, between the level and that band's edge. They're given where they lie in the gap and both charges keep the carrier on the defect, and don't show that it glows. A width is at half height, for a Gaussian. It takes one vibration along the line for all those in the cell, and so is narrower than they would give wherever soft and stiff ones both take part. A cross-section is for direct capture by many phonons alone, into one final structure, and is the coefficient over √(3kT/m), with the density-of-states mass. It leaves out capture through excited or hydrogen-like states, other vibrations, Auger capture and light, so a real one can be far larger. The carrier is taken to be in its band, though many oxides trap holes by themselves. A host's atom between the sites, with an empty site beside it, has sometimes just swung aside by about 1 Å, with its bonds whole. A small v is a vacancy.", "notes_with_values_in_HSE06_unless_they_name_another_method": ["Some of these results are doubtful; see the notes after them."], "band_gap_eV": {"HSE06": 2.54, "DD-r²SCAN": 3.35, "HISS": 3.46, "r²SCAN": 1.26}, "level_above_valence_band_eV": {"HSE06": 0.72, "DD-r²SCAN": 1.3, "HISS": 1.32, "r²SCAN": -0.11}, "distance_between_the_minima_u½Å": {"HSE06": 3.57, "DD-r²SCAN": 3.64, "HISS": 3.69, "r²SCAN": 3.48}, "longest_move_of_an_atom_Å": {"HSE06": 0.21, "DD-r²SCAN": 0.22, "HISS": 0.23, "r²SCAN": 0.19}, "part_of_each_relaxation_energy_from_ions_beyond_the_cell_eV": 0.21, "states": [{"charge": 3, "net_spin_μB": 2, "structure_in_HSE06": "One N lies between the sites, with 1 O at 1.24 Å and 1 Zn at 2.08 Å. A 4-fold site of O is empty, 1.00 Å from the N. Of the host's other atoms, these have drawn together: Zn–Zn from 3.21 to 2.68 Å, O–Zn from 3.23 to 2.13 Å and Zn–Zn from 3.21 to 2.68 Å. Of the host's other atoms, these have drawn apart: Zn–O from 1.97 to 3.02 Å and O–Zn from 1.97 to 3.01 Å.", "relaxation_is_a_rough_one_from_an_extended_curve_in": "r²SCAN", "relaxation_energy_eV": {"HSE06": 1.18, "DD-r²SCAN": 1.27, "HISS": 1.38, "r²SCAN": 0.83}, "phonon_energy_meV": {"HSE06": 26, "DD-r²SCAN": 27, "HISS": 27, "r²SCAN": 24}, "Huang_Rhys_factor": {"HSE06": 40.0, "DD-r²SCAN": 43.0, "HISS": 46.0, "r²SCAN": 29.0}}, {"charge": 2, "net_spin_μB": 1, "structure_in_HSE06": "One N lies 0.92 Å from a 4-fold site of O, with 1 O at 1.35 Å and 3 Zn at 1.93 to 2.13 Å. Of the host's other atoms, these have drawn apart: Zn–O from 1.97 to 2.93 Å and O–Zn from 1.97 to 2.92 Å.", "relaxation_energy_eV": {"HSE06": 1.36, "DD-r²SCAN": 1.43, "HISS": 1.51, "r²SCAN": 1.12}, "phonon_energy_meV": {"HSE06": 29, "DD-r²SCAN": 29, "HISS": 30, "r²SCAN": 26}, "Huang_Rhys_factor": {"HSE06": 43.0, "DD-r²SCAN": 45.0, "HISS": 47.0, "r²SCAN": 38.0}}], "electron_capture": {"reaction": "N_O(+3) + e⁻ → N_O(+2)", "centre": "attractive", "energy_released_eV": {"HSE06": 1.82, "DD-r²SCAN": 2.05, "HISS": 2.14, "r²SCAN": 1.36}, "barrier_rests_on_an_extended_curve_in": "HSE06, DD-r²SCAN, HISS and r²SCAN", "barrier_on_the_curves_eV": {"HSE06": 0.04, "DD-r²SCAN": 0.07, "HISS": 0.07, "r²SCAN": 0.02}, "Marcus's_barrier_eV": {"HSE06": 0.06, "DD-r²SCAN": 0.09, "HISS": 0.08, "r²SCAN": 0.04}, "emitted_light_eV": {"HSE06": 0.46, "DD-r²SCAN": 0.62, "HISS": 0.63, "r²SCAN": 0.24}, "absorbed_light_that_frees_the_carrier_eV": {"DD-r²SCAN": 3.33}, "doubts_on_the_cross_section": "An attractive centre often captures much faster through its hydrogen-like states.", "direct_multiphonon_cross_section_at_300_K_cm²": {"HSE06": 3.5e-15, "DD-r²SCAN": 1.5e-15, "HISS": 1.6e-15, "r²SCAN": 7.8e-15}, "its_range_among_the_hybrids_in_decades": 0.4, "in_HSE06": {"coupling_eV_per_u½Å": 0.0056, "coupling_taken_at": "N_O(+2)", "Sommerfeld_factor_at_300_K": 27.0, "coefficient_at_300_K_cm³_per_s": 8.2e-08, "cross_section_cm²": {"150 K": 4.5e-15, "450 K": 2.9e-15}, "its_activation_energy_near_300_K_eV": -0.01}}, "hole_capture": {"reaction": "N_O(+2) + h⁺ → N_O(+3)", "centre": "repulsive", "energy_released_eV": {"HSE06": 0.72, "DD-r²SCAN": 1.3, "HISS": 1.32, "r²SCAN": -0.11}, "barrier_on_the_curves_eV": {"HSE06": 0.05, "DD-r²SCAN": 0.0, "HISS": 0.0}, "Marcus's_barrier_eV": {"HSE06": 0.06, "DD-r²SCAN": 0.0, "HISS": 0.0, "r²SCAN": 0.3}, "absorbed_light_that_frees_the_carrier_eV": {"HSE06": 2.08, "DD-r²SCAN": 2.73, "HISS": 2.83, "r²SCAN": 1.02}, "doubts_on_the_cross_section": "A point charge overstates the repulsion of so heavy or weakly screened a carrier.", "direct_multiphonon_cross_section_at_300_K_cm²": {"HSE06": 2.3e-21, "DD-r²SCAN": 2.1e-20, "HISS": 1.9e-20, "r²SCAN": "under 1e-24"}, "its_range_among_the_hybrids_in_decades": 1.0, "in_HSE06": {"coupling_eV_per_u½Å": 0.0087, "coupling_taken_at": "N_O(+3)", "Sommerfeld_factor_at_300_K": 7.1e-06, "coefficient_at_300_K_cm³_per_s": 2.1e-14, "cross_section_cm²": {"150 K": 3.2e-23, "450 K": 1.7e-20}, "its_activation_energy_near_300_K_eV": 0.14}}, "agreement_between_methods": {"the_level_lies": {"in the gap's lower half": "HSE06, DD-r²SCAN and HISS", "outside the gap": "r²SCAN"}, "the_lower_barrier_on_the_curves_is": {"neither, within 0.05 eV or both too high": "HSE06", "the hole's": "DD-r²SCAN and HISS", "the electron's": "r²SCAN"}, "the_electron's_capture_is": {"inverted": "HSE06, DD-r²SCAN, HISS and r²SCAN"}, "the_hole's_capture_is": {"not inverted": "HSE06, HISS and r²SCAN", "inverted": "DD-r²SCAN"}, "range_of_λ_among_the_hybrids_as_percent_of_its_mean": 13}, "atoms_in_HSE06": {"orbital_that_takes_the_carrier": "By Löwdin's projections at x = 0.5 and one k-point, which can make like atoms differ, it has 46% on N1 (mostly p), 29% on O1 (mostly p) and 6% on Zn1 (mostly p), and 1% on the half of the atoms that is furthest from the defect.", "bonds_and_near_distances_that_change_most_Å_from_+3_to_+2": ["Zn3–N1 2.375 → 2.129", "Zn2–N1 2.372 → 2.127", "Zn4–O1 2.180 → 2.001", "O2–Zn1 2.133 → 2.298", "N1–Zn1 2.082 → 1.932", "O1–N1 1.240 → 1.353"], "columns": "atom | place at x = 0, in Å from the defect's middle | move to x = 1, in Å | moments at x = 0 and 1, in μB | Bader charges likewise", "nearest_atoms": ["N1 | 0.00 -0.24 0.44 | 0.00 0.06 -0.06 | 0.97 0.45 | -0.19 -0.59", "O1 | 0.00 -0.88 1.50 | 0.00 0.03 0.05 | 0.66 0.35 | -0.59 -0.73", "Zn1 | 0.00 -1.96 -0.75 | 0.00 0.13 0.11 | 0.09 0.02 | 1.29 1.25", "Zn2 | 1.81 1.28 0.33 | -0.20 -0.08 0.01 | 0.06 0.05 | 1.29 1.29", "Zn3 | -1.81 1.28 0.33 | 0.20 -0.08 0.00 | 0.06 0.05 | 1.29 1.29", "Zn4 | 0.00 0.70 3.00 | 0.00 -0.12 -0.06 | 0.03 0.01 | 1.31 1.31", "O2 | 0.00 -1.68 -2.86 | 0.00 -0.01 -0.07 | 0.01 0.00 | -1.31 -1.31"]}, "curves_in_HSE06": {"columns": "x | Q in u½Å | the cell's energy in eV above its own minimum, of N_O(+3) | of N_O(+2). Brackets mark a point that the curve leaves out, as one charge's electrons are changing their state there or before it, and a dash one that wasn't obtained.", "points": ["-1.48 | -5.29 | 2.609 | –", "-1.11 | -3.96 | 1.415 | –", "-0.74 | -2.65 | 0.612 | –", "-0.37 | -1.33 | 0.148 | (1.708)", "0.00 | 0.00 | 0.000 | 1.147", "0.25 | 0.89 | 0.065 | 0.658", "0.50 | 1.79 | 0.253 | 0.299", "0.75 | 2.68 | 0.558 | 0.076", "1.00 | 3.57 | 0.969 | 0.000", "1.34 | 4.79 | (1.642) | 0.151", "1.68 | 5.99 | (2.162) | 0.616", "2.00 | 7.15 | – | 1.420", "2.33 | 8.33 | – | 2.625"]}, "host_crystal": {"primitive_cell_Å": ["3.2354 0.0000 0.0000", "-1.6177 2.8020 0.0000", "0.0000 0.0000 5.2115"], "supercell_matrix": [[2, 4, -1], [1, -3, -1], [-4, -3, -1]], "nearest_image_Å": 12.4, "means_over_directions_in_r²SCAN": {"optical_permittivity": 4.36, "static_permittivity": 9.08, "mean_longitudinal_optical_phonon_meV": 70}, "masses_of_one_band_and_valley_in_HSE06": {"electron": {"density_of_states": 0.25, "harmonic_mean": 0.25}, "hole": {"density_of_states": 1.7, "harmonic_mean": 0.7}}}, "notes_on_the_results": {"notes_with_values_in_HSE06_unless_they_name_another_method": ["N_O(+2) is never the lowest charge (a negative U), by at least 0.25 eV: +3 and 0 are equal at 0.47 eV from the valence band's edge.", "In r²SCAN the level lies outside the gap, so one of the two charges would give up its carrier to a band."]}, "run_times": ["HSE06 relaxation and search for lower electronic states in our DFT code, 3 runs (140 atoms): 26 to 36 s each on one H200.", "HSE06 in our DFT code: both charges' relaxations, the points of both curves, and the searches for lower electronic states (140 atoms): 176 s on one H200.", "HSE06 relaxation of the perfect supercell, and band edges in the primitive cell, in our DFT code (140 atoms): 13 s on one H200.", "HSE06 electron–phonon couplings with the band edges in our DFT code (140 atoms): 115 s on one H200.", "DD-r²SCAN in our DFT code: both charges' relaxations, the points of both curves, and the searches for lower electronic states (140 atoms): 249 s on one H200.", "DD-r²SCAN relaxation of the perfect supercell, and band edges in the primitive cell, in our DFT code (140 atoms): 17 s on one H200.", "HISS in our DFT code: both charges' relaxations, the points of both curves, and the searches for lower electronic states (140 atoms): 219 s on one H100.", "HISS relaxation of the perfect supercell, and band edges in the primitive cell, in our DFT code (140 atoms): 26 s on one H200.", "r²SCAN in our DFT code: both charges' relaxations, the points of both curves, and the searches for lower electronic states (140 atoms): 653 s on 32 vCPUs (AMD EPYC).", "r²SCAN relaxation of the perfect supercell, and band edges in the primitive cell, in our DFT code (140 atoms): 12 s on 32 vCPUs (AMD EPYC)."]}